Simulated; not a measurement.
{"formula": "Ag9Zn2Al", "space_group": "P4/mmm", "property": "relaxed structure and formation energy", "method": {"name": "r²SCAN", "program": "dft", "known_error": "On alloys and other crystals with few anions or none in our tests, it missed measured formation enthalpies by 0.05 eV per atom and volumes by 1.5% on average. Its competing phases and elements may have used any of our builds. Put on one zero, their energies agreed within 0.13 meV per atom in nine of ten, but about one magnetic run in fifty ended in another state."}, "notes": ["A learned potential took the relaxation's first steps, and DFT finished it. No distortion of lower symmetry was looked for, except any that an order of spins or orbitals brings, so the crystal may be unstable against one.", "The hull is built from a list of measured and predicted phases of these elements, in the same method. Most of those were relaxed by a learned potential and then loosely by DFT, which in a few left the potential's cell as it was.", "In our tests the cohesive energies of 22 transition metals missed by 0.4 eV per atom on average, and a compound carries its elements' errors in proportion.", "The states at the Fermi level are averaged over about 0.1 eV.", "A label such as Ag1 counts that element's sites, in the structure's order.", "The formation energy is relative to fcc Ag, hcp Zn and fcc Al.", "Our list of phases has no other structure of this formula, so none was compared."], "structure": {"cell": {"a": 4.044, "c": 12.135}, "sites": [["Ag", "1a", 0, 0, 0], ["Ag", "2e", 0, 0.5, 0.5], ["Ag", "2g", 0, 0, 0.3341], ["Ag", "4i", 0, 0.5, 0.1671], ["Zn", "2h", 0.5, 0.5, 0.3338], ["Al", "1c", 0.5, 0.5, 0]], "relaxed_in": "r²SCAN", "before_relaxation": {"source": "a calculated one from the Alexandria database", "space_group": "P4/mmm", "cell": {"a": 4.088, "c": 12.289}, "sites": [["Ag", "1a", 0, 0, 0], ["Ag", "2e", 0, 0.5, 0.5], ["Ag", "2g", 0, 0, 0.3332], ["Ag", "4i", 0, 0.5, 0.1657], ["Zn", "2h", 0.5, 0.5, 0.332], ["Al", "1c", 0.5, 0.5, 0]]}}, "values": {"formation_energy_eV_per_atom": -0.015, "energy_above_hull_meV_per_atom": 30, "cohesive_energy_eV_per_atom": 2.71, "band_gap_eV": 0.0, "states_at_fermi_level_per_eV_per_atom": 0.27, "unenhanced_sommerfeld_coefficient_mJ_per_K2_per_mol_of_atoms": 0.64, "density_g_per_cm3": 9.44, "volume_Å3_per_atom": 16.54, "magnetic_order": "none", "dimensions_of_bonding": 3, "is_polar": false, "nearest_neighbours_Å": {"Ag–Ag": 2.85, "Ag–Al": 2.86, "Ag–Zn": 2.86}, "neighbours": {"Ag1": "4 Al at 2.86 Å and 8 Ag at 2.86 Å [cuboctahedron]", "Ag2": "8 Ag (4 at 2.85 and 4 at 2.86 Å) and 4 Zn at 2.86 Å [cuboctahedron]", "Ag3": "8 Ag (4 at 2.85 and 4 at 2.86 Å) and 4 Zn at 2.86 Å [cuboctahedron]", "Ag4": "8 Ag at 2.86 Å, 2 Zn at 2.86 Å and 2 Al at 2.86 Å [cuboctahedron]", "Zn": "12 Ag at 2.86 Å [cuboctahedron]", "Al": "12 Ag at 2.86 Å [cuboctahedron]"}, "lowest_mixture_of_other_formulas": [{"formula": "Ag2Zn", "space_group": "P-62m", "share_of_atoms": 0.5, "formation_energy_eV_per_atom": -0.038, "structure_is_from": "Alexandria"}, {"formula": "Ag4Al", "space_group": "P2_13", "share_of_atoms": 0.417, "formation_energy_eV_per_atom": -0.062, "structure_is_by_analogy": true}, {"formula": "Ag", "share_of_atoms": 0.083}], "energy_above_that_mixture_meV_per_atom": 30}, "notes_on_the_results": {"notes": ["No lower state came from starting with parallel spins."]}, "run_times": {"relaxation_and_ground_state": ["The learned potential PET-MAD, first guess at the structure, which DFT may not use (12 atoms): 10 s on 4 vCPUs (Intel Xeon).", "r²SCAN single point, 5 runs (12 atoms): from 13 s (50 k-points, spin-polarised) to 35 s (432 k-points) on 4 vCPUs (Intel Xeon), summing to 97 s.", "r²SCAN relaxation, 2 runs (12 atoms): 12 s (243 k-points, 7 steps) and 25 s (432 k-points, 8 steps) on 16 vCPUs (Intel Xeon).", "r²SCAN single point with band energies (12 atoms, 256 k-points, bands at 115 k-points): 12 s on 16 vCPUs (Intel Xeon).", "Together these used 20 vCPU-minutes."]}}